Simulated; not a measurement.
{"formula": "Cs4CdNi3F12", "space_group": "R-3m", "property": "band gap and magnetic moments under pressure", "method": {"name": "r²SCAN+U (U = 2.4 eV on Ni), from cells of slightly less and more volume with the shape and atoms relaxed, at 0 K", "program": "dft", "known_error": "In our tests of r²SCAN on nine mostly stiff crystals without moments, the gap's dE/d ln V was on average 1.0 eV from the measured one and its dE/dP 7 meV per GPa, though a soft crystal's error per GPa can be many times that, and those tests say nothing of a magnet's slopes."}, "notes": ["The remaining notes are on the crystal's structure and ground state.", "In our tests on five chlorides and bromides, the gap in r²SCAN with a U was up to 1.5 eV too narrow. We have tested no fluoride, whose gap may be several eV too narrow.", "r²SCAN+U can choose the wrong magnetic order, or give one to a crystal that really has none."], "values": {"gap_slope_with_pressure_meV_per_GPa": 39.2, "gap_slope_with_log_volume_eV": -2.11, "least_direct_gap_slope_with_log_volume_eV": -2.27, "log_moment_slope_with_log_volume": -0.01, "hydrostatic_bulk_modulus_GPa": 53.8}, "structure": {"cell": {"a": 6.208, "c": 30}, "sites": [["Cs", "6c", 0, 0, 0.1298], ["Cs", "6c", 0, 0, 0.2859], ["Cd", "3a", 0, 0, 0], ["Ni", "3b", 0, 0, 0.5], ["Ni", "6c", 0, 0, 0.4102], ["F", "18h", 0.1414, 0.8586, 0.4562], ["F", "18h", 0.1591, 0.8409, 0.6251]], "relaxed_in": "r²SCAN+U (U = 2.4 eV on Ni)", "starting_structure": "a measured one from the Crystallography Open Database"}, "ground_state": {"method": "r²SCAN+U", "program": "dft", "energy_above_hull_meV_per_atom": 0, "band_gap_eV": 4.87, "magnetic_order": "antiferromagnetic"}, "notes_on_the_results": {"notes": ["With 2% less and more volume (steps of 0.02 in ln V), and the shape and atoms relaxed, in the same magnetic order, the pressure changes by +1.13 and −1.02 GPa, which is a bulk modulus of 53.8 GPa. Each 1% of volume changes a by 0.38% and c by 0.25%.", "The r²SCAN+U gap changes by +40 meV when squeezed and by −45 meV when stretched, so dE/d ln V is −2.11 eV and dE/dP is 39.2 meV per GPa.", "The least direct gap changes by +44 meV when squeezed and by −47 meV when stretched, so its dE/d ln V is −2.27 eV and its dE/dP is 42.2 meV per GPa.", "The integral of the spin density's size, which is 0.31 μB per atom, changes by +0.01% when squeezed and by −0.01% when stretched, so d ln m/d ln V is −0.01."]}, "run_times": {"this_property": ["r²SCAN+U relaxation in a fixed cell, 7 runs (40 atoms, 54 k-points, spin-polarised): from 70 s (2 steps) to 2.5 min (4 steps) on 16 vCPUs (AMD EPYC), summing to 12 min.", "r²SCAN+U single point with band energies, 3 runs (40 atoms, 54 k-points, bands at 27 k-points, spin-polarised): 43 to 68 s each on 16 vCPUs (AMD EPYC), summing to 2.7 min.", "Together these used 3.9 vCPU-hours."]}}